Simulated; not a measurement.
{"formula": "Nb3SBr3Cl4", "space_group": "P3m1", "property": "band gap", "method": {"name": "HSE06, without phonons or spin–orbit coupling, but for the values that name the coupling", "program": "dft", "known_error": "We have no test on such crystals, and in our tests on other compounds of early transition metals HSE06 was usually wider than the measured gap, mostly an edge of absorption, by 0.4 to 1.0 eV."}, "structure": {"cell": {"a": 6.915, "c": 6.214}, "sites": [["Nb", "3d", 0.1386, 0.8614, 0], ["S", "1a", 0, 0, 0.2768], ["Br", "3d", 0.8291, 0.1709, 0.7254], ["Cl", "1b", "1/3", "2/3", 0.7902], ["Cl", "3d", 0.4999, 0.5001, 0.2143]], "relaxed_in": "r²SCAN+rVV10", "starting_structure": "a calculated one, made by putting other elements into a structure from the Materials Project or the Crystallography Open Database and relaxing it with the learned potential PET-OMat"}, "values": {"band_gap_eV": 1.62, "gap_type": "direct", "valence_top_at": "M", "conduction_bottom_at": "M", "least_direct_gap_eV": 1.62, "band_gap_with_spin_orbit_eV": 1.62}, "ground_state": {"method": "r²SCAN+rVV10", "program": "dft", "energy_above_hull_meV_per_atom": 19, "band_gap_eV": 0.95, "magnetic_order": "none"}, "notes_on_the_results": {"notes": ["Spin–orbit coupling doesn't change the gap in r²SCAN on this structure, and so is taken not to change HSE06's."]}, "run_times": {"this_property": ["HSE06 single point with band energies (11 atoms, 80 k-points, bands at 4 k-points): 80 s on 16 vCPUs (Intel Xeon).", "r²SCAN single point, 2 runs (11 atoms): 11 s (48 k-points) and 23 s (180 k-points) on 4 vCPUs (Intel Xeon).", "r²SCAN single point with band energies (11 atoms, 5×5×5 k-mesh, bands at 93 k-points): 12 s on 16 vCPUs (Intel Xeon).", "r²SCAN single point with band energies (11 atoms, 5×5×5 k-mesh, bands at 7 k-points): 20 s on 4 vCPUs (Intel Xeon).", "r²SCAN+SOC single point with band energies (11 atoms, 80 k-points, with a search for the band edges over many further k-points): 39 s on 16 vCPUs (Intel Xeon).", "Together these used 39 vCPU-minutes.", "Of these, the runs added for a study of the band edges with spin–orbit coupling (methods run: r²SCAN, r²SCAN+SOC) used 17 vCPU-minutes.", "A calculation may also rest on runs that weren't added for it."]}}